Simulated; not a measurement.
{"formula": "P3N5", "space_group": "C2/c", "property": "elastic stiffness", "method": {"name": "r²SCAN, from the stresses under strains of about 1% with the atoms relaxed, at 0 K", "program": "dft", "known_error": "In our tests of r²SCAN on semiconductors and insulators without moments, the bulk modulus was typically 6% from the measured one (167 crystals), and the shear modulus 4%, mostly too high (57)."}, "notes": ["The constants are the independent ones, in Voigt's notation, with x along a and y in the plane of a and b.", "The first three moduli are a polycrystal's, as Hill's means of Reuss's and Voigt's bounds, and they give the sound speeds and the Debye temperature. The hydrostatic bulk modulus is a single crystal's, in the limit of zero pressure. The minimum conductivity is Cahill's estimate of what vibrations alone would carry in the same solid fully disordered, at high temperature, and isn't the crystal's.", "An elastically stable crystal can still have unstable vibrations.", "The remaining notes are on the crystal's structure and ground state.", "A measured crystal that otherwise matches it is reported with a distortion to a lower symmetry, which the calculated one lacks.", "The gap in r²SCAN is typically 20 to 30% too narrow, by our tests."], "values": {"bulk_modulus_GPa": 153, "shear_modulus_GPa": 92.6, "young_modulus_GPa": 231, "poisson_ratio": 0.25, "elastically_stable": true, "elastic_constants_GPa": {"C11": 312, "C12": 106, "C13": 88.7, "C22": 214, "C23": 126, "C33": 238, "C44": 114, "C55": 125, "C66": 113, "C15": -43.8, "C25": -13.3, "C35": -25.3, "C46": -33.7}, "density_g_per_cm3": 2.74, "hydrostatic_bulk_modulus_GPa": 150, "bulk_modulus_bounds_GPa": [150, 156], "shear_modulus_bounds_GPa": [85.1, 100], "universal_anisotropy_index": 0.93, "bulk_over_shear_modulus": 1.65, "young_moduli_along_x_y_z_GPa": [245, 135, 160], "linear_compressibilities_along_x_y_z_per_TPa": [1.9, 2.43, 2.36], "longitudinal_sound_speed_km_per_s": 10.0, "transverse_sound_speed_km_per_s": 5.81, "mean_sound_speed_km_per_s": 6.45, "debye_temperature_K": 831, "minimum_lattice_thermal_conductivity_W_per_m_K": 2.3}, "measured": ["Measured on P3N5 (Imm2): bulk modulus 116 GPa (powder, synchrotron XRD in a diamond anvil cell to 32.6 GPa).", "Measured on P3N5 (Imm2): bulk modulus 130.3 GPa (powder, high-pressure XRD).", "Measured on P3N5 (phase not stated): density 2.77 g/cm³ (crystal or theoretical maximum density).", "Measured on P3N5 (γ, Imm2): density 3.65 g/cm³."], "structure": {"cell": {"a": 8.132, "b": 5.862, "c": 9.183, "beta": 115.73}, "sites": [["P", "4e", 0, 0.4825, 0.25], ["P", "8f", 0.134, 0.2041, 0.0551], ["N", "4a", 0, 0, 0], ["N", "8f", 0.1315, 0.3612, 0.1914], ["N", "8f", 0.1448, 0.3554, 0.9001]], "relaxed_in": "r²SCAN", "starting_structure": "a measured one from the Crystallography Open Database"}, "ground_state": {"method": "r²SCAN", "program": "dft", "energy_above_hull_meV_per_atom": 0, "magnetic_order": "none"}, "notes_on_the_results": {"notes": ["The remaining notes are on the crystal's structure and ground state.", "The crystal's relaxation began in space group Cc with 16 atoms in the primitive cell, and ended within 0.03 Å of the higher symmetry of space group C2/c."]}, "run_times": {"this_property": ["r²SCAN relaxation in a fixed cell for the elastic constants, 9 runs (16 atoms, 96 k-points): from 8 s (1 step) to 85 s (6 steps) on 16 vCPUs, summing to 4.7 min."]}}